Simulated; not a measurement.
{"material": "amorphous Si₁₄As₉Te₇₁S₆", "family": "selector and phase-change alloys", "design": {"base": "Te", "second": "S", "second_percent": 6, "third": "As", "third_percent": 9, "fourth": "Si", "fourth_percent": 14}, "nominal_atomic_percent": {"As": 9.0, "S": 6.0, "Si": 14.0, "Te": 71.0}, "method": "One cell of this glass, which learned potentials quenched from the melt and DFT then relaxed. One cell's values scatter about the glass's. The melts were cooled under a load, which was chosen to bring six trial glasses near their measured densities. So fast a quench leaves more disorder than a real glass has, and the composition may really crystallise or unmix. VASP then calculated the cells in r²SCAN+rVV10 at one k-point, without spin. A learned potential proposes how the ions follow a strain or a field, and directions in which it slides are pinned. That can leave one cell's modulus a fifth too high. The moduli are Voigt's averages, an upper bound. Neighbours are counted within 0.4 Å of the sum of their covalent radii but not across four-membered rings, and their means are over the atoms. The mean bond length averages each kind of bond's median. The formation energy is from the elements' crystals and molecules, with no correction. The electrons' responses are plain r²SCAN's. The spectrum is of independent electrons on a finer mesh, with the empty bands raised by HSE06's shift. Tauc's line is fitted where α is 100,000 to 400,000 per cm. The index is at 1550 nm, from that spectrum alone. The index leaves out the defects' absorption, below the Tauc gap or under 0.25 eV in r²SCAN. A nearly gapless cell's index can be a fifth from the others'.", "check_against_measurements": {"summary": "Against measurements on chalcogenide films and glasses, this method's mean error, and its root-mean-square error in a change, were: density 3% low and 4% (32 cases, and 1 with no value); Young's modulus 14% low and 20% (32 cases); index 7% high and 11% (18 cases); dielectric constant κ 4% high and 24% (8 cases, and 2 with no value); Tauc gap 22% low and 29% (27 cases). Over amorphous materials of all sorts, they were 1% high and 2% for 50 bond lengths, and 1% high and 13% for 53 coordination numbers. Between like materials the Tauc gap did no better than predicting no change. There were too few cases to judge dielectric constant κ. No formation energy or thermal conductivity was compared.", "properties": {"density": {"bar": "met", "least_change_taken_as_resolved": "10%"}, "Young's modulus": {"bar": "missed, with an error in a change of 20%, against a bar of 13% and 44% for predicting no change", "least_change_taken_as_resolved": "22%"}, "refractive index": {"bar": "missed, with an error in a change of 11%, against a bar of 3.5% and 22% for predicting no change", "least_change_taken_as_resolved": "13%"}, "mean bond length": {"bar": "missed, with an error in a change of 2.7% among films, against a bar of 2% and 22% for predicting no change", "least_change_taken_as_resolved": "4%"}, "mean coordination number": {"bar": "missed, with an error in a change of 13% (15% among films), against a bar of 10% and 69% for predicting no change", "least_change_taken_as_resolved": "17%"}}, "failed": {"Tauc gap, between like materials": "an error in a change of 29%, against a bar of 9% and 24% for predicting no change"}}, "atoms_in_the_cell": {"As": 10, "S": 6, "Si": 14, "Te": 72}, "density_g_per_cm3": 4.926, "youngs_modulus_gpa": 17.903, "mean_coordination": 2.412, "mean_bond_length_angstrom": 2.611, "formation_energy_ev_per_atom": 0.027, "refractive_index": 3.904, "tauc_gap_ev": 0.817, "bulk_modulus_gpa": 11.488, "shear_modulus_gpa": 7.217, "hse06_gap_between_levels_at_gamma_ev": 0.466, "failures": ["It gave no response to a field. Its gap in r²SCAN is under 0.25 eV, which is too narrow for a finite field."], "structure_from_the_learned_potential": {"cubic_cell_side_angstrom": 15.035, "positions_angstrom": {"As": [[2.896, 7.87, 1.216], [7.207, 0.372, 4.967], [7.942, 3.939, 0.177], [9.002, 10.268, 6.789], [7.391, 12.137, 7.056], [3.685, 4.469, 8.939], [14.949, 9.915, 6.304], [5.321, 5.963, 7.787], [10.582, 5.34, 2.38], [4.148, 3.729, 14.689]], "S": [[13.403, 2.909, 2.488], [12.275, 10.567, 14.309], [11.496, 3.897, 13.98], [14.094, 12.589, 12.09], [0.267, 12.191, 0.333], [10.958, 7.436, 14.616]], "Si": [[8.817, 7.61, 14.587], [8.004, 13.101, 4.944], [13.018, 14.38, 12.672], [12.507, 6.124, 3.61], [5.331, 10.764, 11.691], [4.216, 14.414, 12.406], [11.248, 3.102, 2.784], [9.797, 2.671, 14.399], [11.685, 5.541, 0.288], [12.356, 10.672, 1.44], [14.228, 11.262, 13.765], [14.175, 4.951, 2.438], [14.18, 13.837, 1.158], [12.489, 8.496, 3.81]], "Te": [[10.359, 2.407, 5.064], [0.542, 5.194, 11.464], [3.556, 1.103, 10.687], [4.957, 3.715, 4.885], [7.145, 12.219, 10.73], [12.494, 0.611, 8.8], [12.376, 9.459, 6.166], [0.489, 14.012, 6.579], [13.791, 0.716, 14.645], [9.877, 13.551, 7.897], [9.118, 9.355, 9.273], [10.458, 9.55, 2.694], [6.842, 2.927, 10.328], [7.564, 5.795, 13.336], [5.872, 0.046, 7.221], [14.56, 2.723, 5.499], [3.261, 14.836, 14.751], [3.131, 3.05, 2.863], [11.928, 13.077, 2.005], [2.822, 9.955, 14.688], [2.524, 6.135, 13.191], [3.197, 12.13, 11.925], [1.638, 14.46, 9.593], [12.591, 0.708, 5.341], [11.287, 10.765, 10.255], [6.662, 13.88, 1.385], [3.623, 9.496, 3.108], [7.175, 4.092, 7.523], [14.371, 9.494, 2.432], [0.63, 9.337, 12.965], [5.196, 10.731, 6.167], [10.034, 6.724, 6.119], [6.26, 7.119, 9.976], [1.99, 2.198, 14.428], [13.318, 8.84, 10.215], [6.713, 14.251, 12.594], [6.173, 2.018, 14.737], [3.725, 13.509, 5.968], [9.176, 4.63, 10.943], [10.536, 13.196, 5.193], [10.002, 1.333, 1.491], [0.423, 10.197, 8.869], [14.178, 5.891, 0.122], [5.255, 6.464, 1.129], [0.736, 14.717, 2.845], [13.605, 13.05, 8.338], [10.705, 3.423, 8.785], [7.596, 7.885, 1.778], [4.283, 9.082, 10.114], [13.798, 1.202, 11.18], [0.123, 2.8, 8.161], [11.518, 6.572, 11.505], [2.792, 3.087, 6.883], [3.378, 12.505, 8.566], [4.481, 4.458, 12.172], [7.326, 11.712, 2.944], [1.45, 5.27, 3.421], [5.179, 0.132, 3.305], [4.426, 7.031, 4.289], [8.696, 9.666, 13.182], [8.171, 5.054, 4.926], [12.798, 5.17, 9.515], [7.166, 8.662, 5.907], [5.973, 9.837, 13.937], [8.422, 0.846, 8.665], [2.989, 7.896, 6.58], [9.812, 1.4, 12.221], [12.425, 5.185, 5.927], [0.285, 12.35, 4.346], [1.771, 6.272, 9.212], [10.566, 13.845, 12.879], [0.385, 7.372, 5.792]]}}, "structure_relaxed_by_dft": {"cubic_cell_side_angstrom": 15.25, "positions_angstrom": {"As": [[3.009, 7.962, 1.096], [7.486, 0.593, 5.08], [8.067, 3.901, 0.216], [9.035, 10.514, 6.776], [7.444, 12.441, 7.051], [3.737, 4.528, 9.024], [14.948, 9.982, 6.152], [5.23, 6.091, 7.774], [10.738, 5.271, 2.508], [4.35, 3.766, 14.717]], "S": [[13.718, 2.939, 2.521], [12.398, 10.834, 14.672], [11.629, 4.038, 14.252], [14.252, 12.654, 12.35], [0.274, 12.265, 0.414], [11.026, 7.558, 14.968]], "Si": [[8.883, 7.645, 14.83], [8.385, 13.551, 5.136], [13.236, 14.499, 12.853], [12.601, 6.142, 3.765], [5.473, 10.872, 11.637], [4.372, 14.573, 12.577], [11.543, 3.051, 2.774], [9.97, 2.734, 14.602], [11.751, 5.656, 0.396], [12.51, 10.881, 1.582], [14.382, 11.395, 14.084], [14.316, 5.04, 2.567], [14.448, 13.968, 1.194], [12.539, 8.533, 3.843]], "Te": [[10.742, 2.212, 5.036], [0.633, 4.881, 11.566], [3.65, 1.128, 10.943], [4.65, 3.62, 4.976], [7.391, 12.348, 10.912], [13.066, 0.775, 8.681], [12.367, 9.571, 6.161], [0.585, 14.234, 6.651], [14.112, 0.597, 14.812], [10.27, 13.94, 8.449], [8.979, 9.569, 9.23], [10.574, 9.686, 2.711], [6.767, 3.044, 10.711], [7.69, 5.763, 13.616], [6.065, 0.29, 7.293], [14.857, 2.868, 5.556], [3.433, 15.02, 14.922], [2.978, 3.133, 2.799], [12.233, 13.307, 2.218], [2.918, 9.982, 14.602], [2.314, 5.887, 13.54], [3.38, 12.279, 11.983], [1.741, 14.707, 9.814], [13.029, 0.692, 5.457], [11.234, 10.732, 10.378], [6.907, 14.19, 1.482], [3.586, 9.712, 2.921], [7.122, 4.218, 7.553], [14.459, 9.585, 2.548], [0.505, 9.407, 13.265], [5.385, 11.28, 5.846], [10.093, 6.93, 6.249], [6.043, 7.207, 10.023], [2.207, 2.195, 14.572], [13.046, 8.645, 10.354], [6.862, 14.359, 12.8], [6.316, 1.977, 14.938], [3.801, 14.1, 6.123], [9.089, 4.626, 11.079], [10.866, 13.445, 5.712], [10.308, 1.316, 1.421], [0.149, 10.444, 8.689], [14.241, 6.059, 0.281], [5.34, 6.552, 1.239], [0.889, 14.852, 2.822], [14.105, 12.953, 8.488], [10.531, 3.564, 8.797], [7.654, 7.989, 1.82], [4.43, 9.478, 9.798], [14.087, 1.091, 11.371], [15.116, 2.748, 8.323], [11.798, 6.579, 11.819], [2.864, 2.95, 7.035], [3.587, 12.941, 8.684], [4.616, 4.648, 12.243], [8.163, 12.225, 2.99], [1.432, 5.404, 3.437], [5.446, 0.12, 3.459], [4.339, 7.536, 4.488], [8.728, 9.602, 13.263], [8.217, 5.191, 5.146], [12.818, 4.779, 9.97], [7.087, 8.96, 5.886], [5.932, 9.431, 13.677], [8.62, 0.865, 8.843], [2.864, 8.354, 6.696], [10.038, 1.49, 12.392], [12.447, 5.391, 6.158], [0.493, 12.561, 4.401], [1.738, 6.224, 9.449], [10.746, 14.119, 13.032], [0.305, 7.438, 6.023]]}}, "run_times": ["melt and quench on a learned NEP in LAMMPS, and an anneal on PET-MAD-S 1.6, 6 runs (97 to 102 atoms): 667 to 795 s each on 4 vCPUs (Intel Xeon).", "r²SCAN+rVV10 relaxation in VASP, 6 runs (97 to 102 atoms): 518 to 2,315 s each on 16 vCPUs (AMD EPYC, Intel Xeon).", "a step, with no result, 4 runs: 81 to 137 s each on 16 vCPUs (AMD EPYC, Intel Xeon).", "r²SCAN+rVV10 elastic constants in VASP, 6 runs (97 to 102 atoms): 1,099 to 2,087 s each on 16 vCPUs (AMD EPYC, Intel Xeon).", "HSE06 levels in VASP, 4 runs (97 to 102 atoms): 210 to 307 s each on 16 vCPUs (AMD EPYC, Intel Xeon).", "r²SCAN optical spectrum in VASP, 4 runs (97 to 102 atoms): 507 to 1,068 s each on 16 vCPUs (AMD EPYC, Intel Xeon)."]}